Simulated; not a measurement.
{"formula": "Ta3N5", "space_group": "Cmcm", "property": "a dopant's or impurity's charge states, levels and formation energy", "of": {"defect": "interstitial Mn"}, "series": ["Guests between the atoms in Ta3N5 (Cmcm)", "Mn between the atoms in different crystals"], "results": {"r²SCAN": {"method": {"name": "r²SCAN supercell at one k-point, searched from several starting structures in PBEsol, with more supplied afterwards, corrected for its size, and set against HSE06's band edges, with the energies of the states that are stable or nearly so from a larger supercell of 160 atoms", "program": "VASP 6.6.1 for the supercells and the alignment of the band edges, and our DFT code for the host's permittivities, gap in HSE06 and competing phases, with our own scripts for the search, the relaxations and the size correction", "known_error": "As it's run here, against 10 measured levels of interstitials (all in Si or Ge), this method was 0.08 eV off on average, or 7% of the gap (18% at worst), where guessing mid-gap is 27% off. Any that it didn't find in the gap (2) count as at its edge. That passed our mark. The tests of the method as it's run here weren't blind: the calculation, and our rules for which values count, were refined after results on those cases had been seen, though nothing was fitted to them. Formation energies were checked only for 8 interstitial 3d metals in Si, and were 0.43 eV (16%) from measured ones on average, and mostly too low.", "formation_energies": "They are VASP's, all lowered by 0.04 eV, which is our DFT code's difference from it on single points at a charge of +2, each with its own elements. That is because VASP's PAW files here are lighter. At a charge of +4 the shifted energy still lies about 0.11 eV above our DFT code's."}, "values": {"host_band_gap_in_HSE06_eV": 2.27, "stable_charges": [4, 3, 2, 1, 0], "further_charges_may_be_stable": true, "transition_levels": [{"charges": "+4/+3", "above_valence_band_eV": 0.19, "below_conduction_band_eV": 2.08}, {"charges": "+3/+2", "above_valence_band_eV": 0.85, "below_conduction_band_eV": 1.42}, {"charges": "+2/+1", "above_valence_band_eV": 2.13, "below_conduction_band_eV": 0.14}, {"charges": "+1/0", "above_valence_band_eV": null, "below_conduction_band_eV": null}], "formation_energy_with_fermi_level_at_valence_band_top_eV": {"+5": -4.1, "+4": -4.13, "+3": -3.93, "+2": -3.09, "+1": -0.95, "0": null}, "formation_energy_with_fermi_level_in_mid_gap_eV": -0.82, "growth_for_these_energies": {"chemical_potentials_from_elements_at_0_K_eV": {"Mn": -0.46}, "in_equilibrium_with": ["solid Mn₃N₂ from the Materials Project", "solid Ta₃N₄ (structure from our own calculations)"]}, "unpaired_electrons": {"+4": 3, "+3": 4, "+2": 5, "+1": 4}, "capture_of_a_carrier": {"charge_before": 3, "captures": "electron", "zero_phonon_line_eV": 1.42, "relaxation_energy_eV": 1.39, "mean_phonon_energy_meV": null, "huang_rhys_factor": null, "classical_barrier_to_nonradiative_capture_eV": 0.0, "emission_peak_if_radiative_eV": null, "emission_width_at_300_K_eV": null}}, "bader_charges": {"method": "Bader's partition of r²SCAN's density in our DFT code, on VASP's structures and spins, in units of e. They are usually much smaller than formal charges.", "by_the_cell's_charge": {"+4": {"guest": 1.6, "nearest_neighbours": [{"element": "N", "count": 6, "mean_charge": -1.55, "in_the_perfect_crystal": -1.59}]}, "+3": {"guest": 1.49, "nearest_neighbours": [{"element": "N", "count": 4, "mean_charge": -1.61, "in_the_perfect_crystal": -1.61}]}, "+2": {"guest": 1.37, "nearest_neighbours": [{"element": "N", "count": 6, "mean_charge": -1.64, "in_the_perfect_crystal": -1.59}]}, "+1": {"guest": 1.19, "nearest_neighbours": [{"element": "N", "count": 6, "mean_charge": -1.64, "in_the_perfect_crystal": -1.59}]}}}, "second_code": {"method": "Our DFT code repeated the stable states in r²SCAN as single points on VASP's structures and spins, with its own PAW files and its own energies of the elements. It then searched each for a lower electronic state, with the spin free and the atoms held. The structures, the band edges, any change in a larger supercell and any hydrogen-like estimate are taken from the first calculation, so those aren't checked.", "levels_above_valence_band": {"(+4/+3)": {"VASP_eV": 0.19, "dft_eV": 0.22, "difference_as_percent_of_the_gap": 1.2}, "(+3/+2)": {"VASP_eV": 0.85, "dft_eV": 0.93, "difference_as_percent_of_the_gap": 3.5}, "(+2/+1)": {"VASP_eV": 2.13, "dft_eV": 2.16, "difference_as_percent_of_the_gap": 1.1}}, "formation_energy_from_the_elements_in_mid_gap": {"VASP_eV": -1.23, "dft_eV": -1.28, "difference_as_percent": -3.7}, "search_by_charge": {"+4": "It found no state more than 0.05 eV lower.", "+3": "It found no state more than 0.05 eV lower.", "+2": "It found no state more than 0.05 eV lower.", "+1": "It found no state more than 0.05 eV lower."}}}, "HSE06": {"method": {"name": "HSE06 supercell at one k-point, with the atoms relaxed from where r²SCAN left them after a search in PBEsol, and from the structures that were supplied afterwards, and corrected for its size, with r²SCAN's changes of energy in a larger supercell of 160 atoms", "program": "Our DFT code, after the semilocal runs in VASP 6.6.1, with our own scripts for the search, the relaxations and the size correction", "known_error": "As it's run here, against 9 measured levels of interstitials (all in Si or Ge), this method was 0.13 eV off on average, or 12% of the gap (28% at worst), where guessing mid-gap is 26% off. Any that it didn't find in the gap (2) count as at its edge. That missed our pass mark, since it lacked over a fifth of the levels. It gave no value for 1 more. The tests of the method as it's run here weren't blind: the calculation, and our rules for which values count, were refined after results on those cases had been seen, though nothing was fitted to them."}, "values": {"host_band_gap_eV": 2.27, "stable_charges": null, "transition_levels": [{"charges": "+3/+2", "above_valence_band_eV": 0.59, "below_conduction_band_eV": 1.68}, {"charges": "+2/+1", "above_valence_band_eV": null, "below_conduction_band_eV": null}, {"charges": "+1/0", "above_valence_band_eV": null, "below_conduction_band_eV": null}], "capture_of_a_carrier": {"charge_before": 3, "captures": "electron", "zero_phonon_line_eV": 1.68, "relaxation_energy_eV": 1.65, "huang_rhys_factor": null, "classical_barrier_to_nonradiative_capture_eV": 0.0, "emission_peak_if_radiative_eV": null, "emission_width_at_300_K_eV": null}}}, "DD-RSH-CAM": {"method": {"name": "DD-RSH-CAM supercell at one k-point, with the atoms relaxed from where r²SCAN left them after a search in PBEsol, and from the structures that were supplied afterwards, and corrected for its size, with r²SCAN's changes of energy in a larger supercell of 160 atoms", "program": "Our DFT code, after the semilocal runs in VASP 6.6.1, with our own scripts for the search, the relaxations and the size correction", "known_error": "As it's run here, against 9 measured levels of interstitials (all in Si or Ge), this method was 0.23 eV off on average, or 20% of the gap (54% at worst), and mostly too high, where guessing mid-gap is 26% off. Any that it didn't find in the gap (2) count as at its edge. That missed our pass mark, since it lacked over a fifth of the levels. It gave no value for 1 more. The tests of the method as it's run here weren't blind: the calculation, and our rules for which values count, were refined after results on those cases had been seen, though nothing was fitted to them."}, "values": {"host_band_gap_eV": 2.31, "stable_charges": null, "transition_levels": [{"charges": "+3/+2", "above_valence_band_eV": 0.16, "below_conduction_band_eV": 2.15}, {"charges": "+2/+1", "above_valence_band_eV": null, "below_conduction_band_eV": null}, {"charges": "+1/0", "above_valence_band_eV": null, "below_conduction_band_eV": null}], "capture_of_a_carrier": {"charge_before": 3, "captures": "electron", "zero_phonon_line_eV": 2.15, "relaxation_energy_eV": 1.88, "huang_rhys_factor": null, "classical_barrier_to_nonradiative_capture_eV": 0.01, "emission_peak_if_radiative_eV": null, "emission_width_at_300_K_eV": null}}}}, "formation_energy_from_the_elements_in_mid_gap": {"about": "The guest comes from its element at 0 K, and any atom that it replaces returns to its own, so no compound limits their chemical potentials. The Fermi level is in the middle of HSE06's gap, and each method has its own lowest charge there. The elements have r²SCAN's structures and magnetic orders in each method, but for weak moments and moves worth under 0.05 eV, and any change that r²SCAN found in a larger supercell is added in each. Unless it's noted otherwise, the r²SCAN and rev-vdW-DF2 values are VASP's, shifted by our DFT code's difference from it on single points in r²SCAN. The HSE06 value comes from the same code and supercells as its levels, with no dispersion forces. The rev-vdW-DF2 value comes from single points in VASP on r²SCAN's structures and spins, at each charge within 0.5 eV of the lowest in r²SCAN. HSE06's and rev-vdW-DF2's formation energies haven't been checked against measurements.", "r²SCAN": {"program": "VASP, shifted towards our DFT code", "charge": 2, "energy_eV": -1.28}, "HSE06": {"no_value": "It isn't settled in this method."}, "rev-vdW-DF2": {"program": "VASP, shifted towards our DFT code", "charge": 2, "energy_eV": -0.48}, "agreement": {"on_the_sign": "they agree", "spread_eV": 0.8, "spread_as_percent_of_the_mean_size": 91}}, "explaining_quantities": {"about": "These are for the first supercell, and the charges that came out stable, except those whose energy is only an estimate. Each functional relaxes from the last one's structure, and stops once it's predicted to gain under 8 meV more (16 in r²SCAN, after its first step), so distances may be a few hundredths of an Å off its own minimum, or still the last one's. One k-point can split bonds that should be equal, by as much as 6% for a soft centre in a narrow gap, and so a splitting of that size doesn't show a real distortion. A guest's move off its site may be false too. Orbitals are Kohn–Sham ones at the supercell's one k-point, which misses the band edges, and count from that functional's own valence-band top with no correction for the cell's charge, so they aren't transition levels. The nearest atoms needn't all be bonded.", "host_band_edges_on_r²SCAN's_structure_with_the_mean_potentials_aligned": {"r²SCAN": {"valence_band_top_eV": 0.0, "conduction_band_bottom_eV": 1.58}, "HSE06": {"valence_band_top_eV": -0.42, "conduction_band_bottom_eV": 1.85}}, "host_static_permittivity_in_r²SCAN_principal_values": [33.6, 38.1, 57.0], "r²SCAN": {"moments_and_shares": "within VASP's atomic spheres", "by_charge": {"+4": {"nearest_atoms_Å": {"N": [2.01, 2.01, 2.01, 2.02, 2.02, 2.02]}, "largest_move_of_a_host_atom_Å": 0.35, "the_cell's_moment_μB": 3, "moment_on_the_guest_μB": 2.68, "highest_filled_orbital": {"eV": -0.21, "percent_on_the_guest": 8}, "lowest_empty_orbital": {"eV": 1.21, "percent_on_the_guest": 50}}, "+3": {"nearest_atoms_Å": {"N": [1.93, 1.93, 2.01, 2.1]}, "largest_move_of_a_host_atom_Å": 0.45, "the_cell's_moment_μB": 4, "moment_on_the_guest_μB": 3.57, "highest_filled_orbital": {"percent_on_the_guest": 8}, "lowest_empty_orbital": {"eV": 1.46, "percent_on_the_guest": 40}}, "+2": {"nearest_atoms_Å": {"N": [2.24, 2.24, 2.25, 2.26, 2.55, 2.56, 2.8]}, "largest_move_of_a_host_atom_Å": 0.21, "the_cell's_moment_μB": 5, "moment_on_the_guest_μB": 4.34, "highest_filled_orbital": {"eV": 0.18, "percent_on_the_guest": 50}, "lowest_empty_orbital": {"eV": 1.92, "percent_on_the_guest": 25}}, "+1": {"nearest_atoms_Å": {"N": [2.27, 2.28, 2.34, 2.37, 2.41, 2.47]}, "largest_move_of_a_host_atom_Å": 0.2, "the_cell's_moment_μB": 4, "moment_on_the_guest_μB": 4.06, "highest_filled_orbital": {"eV": 1.56, "percent_on_the_guest": 31}, "lowest_empty_orbital": {"eV": 2.04, "percent_on_the_guest": 4}}}}, "HSE06": {"moments_and_shares": "Hirshfeld's and Voronoi's, in our DFT code", "by_charge": {"+3": {"is_settled": false, "nearest_atoms_Å": {"N": [1.93, 1.93, 2.01, 2.1]}, "largest_move_of_a_host_atom_Å": 0.45, "the_cell's_moment_μB": 4, "moment_on_the_guest_μB": 3.64, "highest_filled_orbital": {"eV": -0.32, "percent_on_the_guest": 2}, "lowest_empty_orbital": {"eV": 2.29, "percent_on_the_guest": 24}}, "+2": {"is_settled": false, "nearest_atoms_Å": {"N": [2.25, 2.26, 2.27, 2.27, 2.55, 2.56, 2.78]}, "largest_move_of_a_host_atom_Å": 0.19, "the_cell's_moment_μB": 5, "moment_on_the_guest_μB": 4.41, "highest_filled_orbital": {"eV": -0.18, "percent_on_the_guest": 17}, "lowest_empty_orbital": {"eV": 2.71, "percent_on_the_guest": 8}}}}, "DD-RSH-CAM": {"moments_and_shares": "Hirshfeld's and Voronoi's, in our DFT code", "by_charge": {"+3": {"is_settled": false, "nearest_atoms_Å": {"N": [1.93, 1.93, 2.02, 2.11]}, "largest_move_of_a_host_atom_Å": 0.45, "the_cell's_moment_μB": 4, "moment_on_the_guest_μB": 3.84, "highest_filled_orbital": {"eV": -0.34, "percent_on_the_guest": 1}, "lowest_empty_orbital": {"eV": 2.31, "percent_on_the_guest": 26}}, "+2": {"is_settled": false, "nearest_atoms_Å": {"N": [2.26, 2.27, 2.27, 2.28, 2.55, 2.56, 2.78]}, "largest_move_of_a_host_atom_Å": 0.19, "the_cell's_moment_μB": 5, "moment_on_the_guest_μB": 4.52, "highest_filled_orbital": {"percent_on_the_guest": 2}, "lowest_empty_orbital": {"eV": 2.79, "percent_on_the_guest": 2}}}}}, "structure": {"host": {"relaxed_in": "r²SCAN", "relaxed_by": "our DFT code", "cell": {"a": 3.872, "b": 10.262, "c": 10.298}, "sites": [["Ta", "4c", 0, 0.1966, 0.25], ["Ta", "8f", 0, 0.1334, 0.56], ["N", "4c", 0, 0.763, 0.25], ["N", "8f", 0, 0.047, 0.1187], ["N", "8f", 0, 0.3079, 0.0741]], "starting_structure": "a measured one from the Crystallography Open Database"}, "defect_in_r²SCAN": {"supercell_vectors_Å": [[0.0, -10.262, 0.0], [0.0, 0.0, 10.298], [-9.681, -5.131, 0.0]], "the_16_nearest_atoms_from_the_guest_by_charge_Å": {"+4": [["N", -1.59, 0.45, 1.15], ["N", 1.59, 0.44, 1.15], ["N", 0.0, 1.87, -0.76], ["N", 0.0, -1.87, 0.75], ["N", 1.6, -0.45, -1.15], ["N", -1.6, -0.45, -1.15], ["Ta", -2.04, -1.5, 0.75], ["Ta", 2.04, 1.5, -0.76], ["Ta", -2.05, 1.5, -0.75], ["Ta", 2.05, -1.5, 0.74], ["N", -1.92, 3.08, 0.69], ["N", 1.92, 3.08, 0.69], ["N", 1.92, -3.08, -0.7], ["N", -1.92, -3.09, -0.69], ["N", 0.0, 2.75, 2.56], ["Ta", 1.89, 1.97, 2.57]], "+3": [["N", 1.9, 0.11, 0.31], ["N", -1.9, 0.11, 0.31], ["N", 0.0, -1.92, 0.6], ["N", 0.0, 1.92, -0.86], ["N", 0.0, 1.58, 2.25], ["Ta", 2.04, 1.69, -1.09], ["Ta", -2.04, 1.69, -1.09], ["Ta", -2.02, -1.79, 0.97], ["Ta", 2.02, -1.79, 0.97], ["N", -1.98, 0.11, -2.37], ["N", 1.99, 0.11, -2.37], ["Ta", 1.99, 1.03, 2.24], ["Ta", -1.99, 1.03, 2.24], ["N", -1.94, 2.8, 0.74], ["N", 1.94, 2.81, 0.75], ["Ta", 0.0, 3.38, 0.91]], "+2": [["N", -1.73, 0.55, 1.31], ["N", 1.74, 0.55, 1.31], ["N", -1.74, 0.55, -1.33], ["N", 1.74, 0.55, -1.33], ["N", 0.0, -1.85, 1.75], ["N", 0.0, -1.85, -1.77], ["N", 0.0, 2.8, -0.01], ["Ta", 1.96, 2.16, -0.01], ["Ta", -1.97, 2.16, -0.01], ["N", 1.93, -2.37, -0.01], ["N", -1.93, -2.38, -0.01], ["Ta", -1.95, -1.32, 1.98], ["Ta", 1.96, -1.32, 1.99], ["Ta", -1.95, -1.32, -2.0], ["Ta", 1.96, -1.32, -2.0], ["Ta", -0.01, -3.1, -0.01]], "+1": [["N", 1.71, 0.71, 1.31], ["N", 1.7, 0.71, -1.36], ["N", -1.82, 0.71, 1.3], ["N", -1.82, 0.7, -1.35], ["N", -0.08, -1.66, 1.74], ["N", -0.08, -1.68, -1.81], ["N", 1.85, -2.19, -0.03], ["Ta", -0.11, -2.9, -0.03], ["Ta", 1.8, 2.3, -0.03], ["Ta", 1.88, -1.15, 1.99], ["Ta", 1.88, -1.16, -2.03], ["N", -2.04, -2.21, -0.03], ["Ta", -2.01, 2.3, -0.03], ["N", -0.1, 3.06, -0.03], ["Ta", -2.05, -1.16, 1.97], ["Ta", -2.04, -1.16, -2.01]]}}}, "notes": {"on all the methods": ["Charges from +5 to −3 were calculated, in a supercell of 80 atoms whose images lie 10.3 Å apart. There, at one mean-value k-point, away from Γ, VASP relaxed 228 defect structures with PBEsol, and then, with r²SCAN, the best at each charge that the defect held. A relaxation stops, often at its first step in the second functional, once it is predicted to gain under 4 meV more in the first or 8 meV in the second (16 after its first step), and that gain is counted. One that runs out of steps may have up to 50 meV left. The size correction (after Kumagai and Oba) uses a static permittivity of 34 to 57 by axis. Of the structures in PBEsol, 128 began from random places, at charges of +5, +4, +3, +2, +1 and 0, and eight of these came to no usable end. An earlier best structure at each such charge was also relaxed further in PBEsol, towards a tolerance of 0.2 meV. Where PBEsol left other forms near the best there, the lowest few were relaxed in r²SCAN too. Last, 13 in PBEsol began from the best structure of a nearby charge. That stage found no clearly lower state that is counted. Since the first supercell's size can decide between close structures, two more of them, at a charge of +3, were relaxed in r²SCAN in a larger one too. So was one that came of relaxing a winner's structure at a nearby charge in the first supercell, at a charge of +1. For the charge +3 such a structure lies 0.20 eV (9% of HSE06's gap) below the earlier choice there, and about level with it in the first supercell. It takes that one's place in both cells. Unless it was supplied later, a structure that was replaced didn't go on to the hybrids, in which it could be the lower. Afterwards the best structure was relaxed again in r²SCAN with another net moment: 2 μB at −1, 2 μB at −3 and 4 μB at −3. Such starting structures were picked by the spins that a hybrid or a second code had found in a first pass, by close d orbitals, or by the next charge's new spin. That gave a lower state, in the first supercell by 0.54 eV at −1 (from 0 to 2 μB). With 2 μB at −3 and 4 μB at −3 it came to no usable end. After all that, one more structure was supplied, since other runs of ours suggested a lower state or a further stable charge. At +5 there was one that we had reached by relaxations, at this charge or others, from a starting structure with the guest in a host atom's place and that atom beside it. That one was relaxed in r²SCAN in the first supercell and, if it was sound there, in the larger one, which decides. That lowered r²SCAN's own state by 0.28 eV at +5. Each form that we had reached so was also tried in PBEsol at any nearby charge where it seemed promising, and only the best were supplied.", "But for what was supplied, only its likeliest places and some random ones were calculated, so a lower one may have been missed.", "A guest that takes a host atom's site, and leaves that atom between the others, can count as this defect too, but the search often misses such forms. The values aren't compared with those of the two as separate defects, which may cost less.", "Only the nearest neighbours are listed, so longer bonds may be left out.", "Every value leaves out spin–orbit coupling, which in r²SCAN hardly changes the host's gap.", "The host was relaxed with its symmetry kept. On a coarser k-mesh that both codes took, VASP's gap with the supercell's PAW files differs from our DFT code's in HSE06 by −0.074 eV (−3.2%), and in DD-RSH-CAM by −0.147 eV (−6.4%). The conduction-band bottom is set by our DFT code's gap, so depths below it from VASP's cells would change by as much against VASP's own.", "DD-RSH-CAM's share of exact exchange comes from the electronic permittivity in r²SCAN, and wasn't made self-consistent. Fitted to the screening in the random-phase approximation on r²SCAN's bands, its inverse range is 1.43 Å⁻¹.", "The search can still miss a lower structure. In 91 settled defects of a random sample, twelve further random starting structures at each charge that they held lowered the least energy at some Fermi level by over 0.1 eV in 11, in r²SCAN's first supercell. The median of those falls was 0.4 eV (17% of the gap), and the largest 1.9 eV. Counting unstable charges too, 27 of 424 states fell by over 0.1 eV. This record's search had one more round than was tested there, and how often that still misses a structure wasn't measured.", "To scale any error here, 0.1 eV is 4.4% of this crystal's gap in HSE06. The tests and other runs of ours that the methods' notes cite mostly used earlier builds of the programs."], "on r²SCAN": ["Aligned by the mean electrostatic potential, HSE06's valence-band top lies 0.42 eV below r²SCAN's, and its conduction-band bottom 0.26 eV above r²SCAN's, whose gap is 1.58 eV with the supercell's settings. Unless it is said below, a deep level stays put while those edges move, so its depth changes by that edge's shift.", "With r²SCAN, VASP also relaxed the states that are stable or nearly so in a larger supercell, of 160 atoms whose images lie 12.9 Å apart, and corrected them likewise. That changed their energies by +0.11 eV at +5, −0.08 eV at +4, −0.19 eV at +3, −0.02 eV at +2, +0.02 eV at +1 and −0.08 eV at 0. The results include those changes, while the structures and the relaxation that follows a capture are the first cell's. Any other charge takes the change of the nearest one that was repeated, or of that one's earlier structure where the larger cell chose another. Counting from the valence-band top, and with the structures that the larger cell chose, the first cell alone gave (+5/+4) at 0.16 eV; (+4/+3) at 0.31 eV; (+3/+2) at 0.68 eV; (+2/+1) at 2.10 eV; (+1/0) not settled. A still larger cell might move (+4/+3) and (+3/+2) by up to as much again, either way.", "The level (+1/0) isn't given: a further electron may well be held like the one before it, but this method can't show how deeply. It isn't known whether the defect can turn negative.", "At a charge of +3, with four unpaired electrons and 93% of the atoms' spin on one Mn, it has 4 N at 1.93 to 2.10 Å. At a charge of +2, with five unpaired electrons and 92% of the atoms' spin on one Mn, it has 6 N at 2.24 to 2.56 Å. At a charge of +4, with three unpaired electrons and 93% of the atoms' spin on one Mn, it has 6 N at 2.02 Å. At a charge of +1, with four unpaired electrons and 85% of the atoms' spin on one Mn, it has 6 N at 2.27 to 2.47 Å.", "By these energies the crystal can't form from N₂ at 1000 K and 1 bar (−1.03 eV for N), so the growth that needs the least of that gas is taken, whether or not it is the best. From its element at 0 K, whatever else that would form, it costs 0.46 eV less.", "At a charge of +3 the defect can capture an electron from the conduction-band bottom, which frees 1.42 eV. The atoms then move, by 9.7 amu^½ Å in mass-weighted distance, and give 1.39 eV to phonons, so the emission peaks at 0.04 eV. Of that relaxation, 0.11 eV is the correction for the cell's size, mostly for the ions' polarisation beyond it. The motion and its forces are only those within the cell. The two states' parabolas cross 0.00 eV up, which is the classical barrier to capture without light. Any error in HSE06's gap passes into these energies. With the atoms held, the captured electron's level lies near its band as the supercell's own run has that, which needn't be at the edge from which these energies count. So it may be mixed with that band's states, which would weaken the forces, and the phonons' energy, the Huang–Rhys factor and any emission's width aren't settled. This isn't the light of a transition within Mn's own d or f shells, which wasn't calculated. By these energies so much of what the capture frees goes to phonons that it would hardly give light, so its peak is only for information. In our tests of an earlier version of this method in GaN, emission peaks were 0.15 to 0.9 eV too low, or 4 to 26% of its gap.", "Where Mn has a partly filled d or f shell, its levels are less sure, since r²SCAN misplaces such a shell. That near the valence-band top, and at so high a charge, (+4/+3) may not lie in the gap at all, given the error of the correction for the cell's size.", "These further numbers aren't settled. By r²SCAN's own states, at +5, +4, +3, +2, +1, 0, −1, −2 and −3, (+1/0) lies 0.18 eV inside the conduction band.", "These numbers aren't settled, and are only for information. With the Fermi level at the valence-band top, the formation energy came out at 1.31 eV or less at a charge of 0. A bound isn't a run's energy, but that of the next charge with a weakly bound carrier added.", "With the Fermi level at the valence-band top, the formation energy is 4.08 eV at a charge of −1 and 10.12 eV at −3. By these runs those charges are never stable, and in a larger cell the defect may not keep them.", "With the Fermi level less than 1.54 eV above the valence-band top its energy is below zero, so it would form until it had pushed the Fermi level back.", "At a charge of +5, where it isn't stable, the last carriers may be the band's own, which only so small a cell holds near the defect. The level (+4/+3) lies inside r²SCAN's own valence band, and would leave the gap if it moved with that edge to HSE06's.", "The chemical potentials rest on energies at 0 K in r²SCAN, by our DFT code, of the elements, the host and any competing phases, each relaxed within its symmetry and searched for lower magnetic states in small cells. Those phases were picked from lists of known and predicted crystals by earlier calculations and learned potentials' estimates, so one may have been missed. Unmeasured cells that seem to be only the host with a little of the guest weren't counted.", "The potentials depend on a compound of which our lists have no measured structure. If it isn't really so stable, the defect would usually cost less."], "on HSE06": ["Our DFT code then relaxed the perfect cell and ten of the defect's structures in HSE06, on the same lattice. The perfect cell's atoms moved by up to 0.01 Å, which gained 0.03 eV, and the defect's structures were given the same moves beforehand. The valence-band top and the gap of 2.27 eV are HSE06's by our DFT code for the crystal's own cell, whose atoms were relaxed likewise, but on a k-mesh and with its symmetry kept. That hardly changed the gap.", "At each structure's end our DFT code searched for a lower electronic state, with the net spin free. The atoms were held in that search, so it can miss a state that is lower only once they have moved. For the states that count it found none more than 0.03 eV lower.", "Last, this hybrid relaxed the defect straight from each supplied structure. At +5 that gave the state that counts, whose gain on relaxing is from there.", "With r²SCAN, VASP also relaxed the states that are stable or nearly so in a larger supercell, of 160 atoms whose images lie 12.9 Å apart, and corrected them likewise. That changed their energies by +0.11 eV at +5, −0.08 eV at +4, −0.19 eV at +3, −0.02 eV at +2, +0.02 eV at +1 and −0.08 eV at 0. HSE06 wasn't run in that cell, and its energies at those charges are given the same changes. A still larger cell might move a level by up to as much again, either way. Any other charge takes the change of the nearest one that was repeated, or of that one's earlier structure where the larger cell chose another.", "As the Fermi level rises through the gap, the defect's charge seems to go from +3 to +2, then +1, then 0. (+3/+2) lies 0.59 eV above the valence-band top and 1.68 eV below the conduction-band bottom. (+2/+1) isn't settled: at a charge of +1, a further electron may well be held like the one before it, but this method can't show by how much. (+1/0) isn't settled: at a charge of +1, a further electron may well be held like the one before it, but this method can't show by how much. It isn't known whether the defect can turn negative.", "Counting from the valence-band top, the study from r²SCAN's energies, in the same gap, has (+4/+3) at 0.19 eV; (+3/+2) at 0.85 eV; (+2/+1) at 2.13 eV; (+1/0) not settled.", "At a charge of +3, with four unpaired electrons and 91% of the atoms' spin on one Mn, it has 4 N at 1.93 to 2.10 Å. At a charge of +2, with five unpaired electrons and 88% of the atoms' spin on one Mn, it has 6 N at 2.25 to 2.56 Å.", "In HSE06 some of the charge is in a band at a charge of −3, so that state is left out.", "The defect's own relaxation in HSE06 gained 0.08 eV at +5, 0.01 eV at +4, 0.01 eV at +3, 0.01 eV at +2, 0.01 eV at +1, 0.05 eV at 0 and 0.07 eV at −1.", "At a charge of +3 the defect can capture an electron from the conduction-band bottom, which frees 1.68 eV. The atoms then move, by 9.5 amu^½ Å in mass-weighted distance, and give 1.65 eV to phonons, so the emission peaks at 0.03 eV. Of that relaxation, 0.13 eV is the correction for the cell's size, mostly for the ions' polarisation beyond it. The motion and its forces are only those within the cell. By the forces that set off that motion, the phonons' mean energy is 39 meV. That makes the band 0.60 eV wide at half its height in the cold, and 0.75 eV at 300 K. The two states' parabolas cross 0.00 eV up, which is the classical barrier to capture without light. Any error in HSE06's gap passes into these energies. Stiff modes rule the phonons' mean energy, and far softer ones the atoms' motion, so that Huang–Rhys factor can't be trusted. This isn't the light of a transition within Mn's own d or f shells, which wasn't calculated. By these energies so much of what the capture frees goes to phonons that it would hardly give light, so its peak and width are only for information. This hybrid's light, as it's calculated here, wasn't checked against measurement.", "Where Mn has a partly filled d or f shell, its levels are less sure, since its starting structures and spins come mostly from semilocal functionals, and a hybrid too can misplace such a shell.", "These further numbers aren't settled. By HSE06's own states, at +5, +4, +3, +2, +1, 0, −1 and −3, (+2/+1) lies 0.09 eV inside the conduction band, and (+1/0) lies 0.47 eV inside the conduction band."], "on DD-RSH-CAM": ["Our DFT code then relaxed the perfect cell and ten of the defect's structures in DD-RSH-CAM, on the same lattice. The perfect cell's atoms moved by up to 0.01 Å, which gained 0.04 eV, and the defect's structures were given the same moves beforehand. The valence-band top and the gap of 2.31 eV are DD-RSH-CAM's by our DFT code for the crystal's own cell, whose atoms were relaxed likewise, but on a k-mesh and with its symmetry kept. That widened the gap by 0.01 eV. DD-RSH-CAM's share of exact exchange falls from 100% at short range to 11% at long range, which is the inverse of the crystal's electronic permittivity, and is half way between at 0.3 Å. Where a band edge is made of d levels whose shell isn't full, DD-RSH-CAM's gap can be far too wide: by 1 to 3 eV in the monoxides from MnO to NiO (Liu et al., 2020, J. Phys.: Condens. Matter 32, 015502). In our tests it is 0.7 eV too wide in TiO₂, whose shell is empty, and in LiCoO₂, whose cobalt has no moment, it is 6.5 eV where HSE06 gives 4.2.", "At each structure's end our DFT code searched for a lower electronic state, with the net spin free. The atoms were held in that search, so it can miss a state that is lower only once they have moved. At a charge of −1 the state that counts is that search's, with four unpaired electrons, and lies 3.02 eV below the state with no net spin from which the search began, which is part of its gain on relaxing. At a charge of −3 the state that counts is that search's, with four unpaired electrons, and lies 2.97 eV below the state with no net spin from which the search began, which is part of its gain on relaxing.", "Last, this hybrid relaxed the defect straight from each supplied structure. At +5 that gave the state that counts, whose gain on relaxing is from there.", "With r²SCAN, VASP also relaxed the states that are stable or nearly so in a larger supercell, of 160 atoms whose images lie 12.9 Å apart, and corrected them likewise. That changed their energies by +0.11 eV at +5, −0.08 eV at +4, −0.19 eV at +3, −0.02 eV at +2, +0.02 eV at +1 and −0.08 eV at 0. DD-RSH-CAM wasn't run in that cell, and its energies at those charges are given the same changes. A still larger cell might move a level by up to as much again, either way. Any other charge takes the change of the nearest one that was repeated, or of that one's earlier structure where the larger cell chose another.", "As the Fermi level rises through the gap, the defect's charge seems to go from +3 to +2, then +1, then 0. (+3/+2) lies 0.16 eV above the valence-band top and 2.15 eV below the conduction-band bottom. (+2/+1) isn't settled: at a charge of +1, a further electron may well be held like the one before it, but this method can't show by how much. (+1/0) isn't settled: at a charge of +1, a further electron may well be held like the one before it, but this method can't show by how much. It isn't known whether the defect can turn negative.", "Counting from the valence-band top, the study from r²SCAN's energies, in HSE06's gap of 2.3 eV, has (+4/+3) at 0.19 eV; (+3/+2) at 0.85 eV; (+2/+1) at 2.13 eV; (+1/0) not settled. That puts (+4/+3) 2.08 eV, (+3/+2) 1.42 eV and (+2/+1) 0.14 eV below HSE06's conduction-band bottom.", "At a charge of +3, with four unpaired electrons and 92% of the atoms' spin on one Mn, it has 4 N at 1.93 to 2.11 Å. At a charge of +2, with five unpaired electrons and 90% of the atoms' spin on one Mn, it has 6 N at 2.26 to 2.56 Å.", "In DD-RSH-CAM some of the charge is in a band at a charge of 0, so that state is left out.", "The defect's own relaxation in DD-RSH-CAM gained 0.40 eV at +5, 0.02 eV at +4, 0.02 eV at +3, 0.02 eV at +2, 0.05 eV at +1, 3.67 eV at −1 and 3.87 eV at −3.", "At a charge of +3 the defect can capture an electron from the conduction-band bottom, which frees 2.15 eV. The atoms then move, by 9.4 amu^½ Å in mass-weighted distance, and give 1.88 eV to phonons, so the emission peaks at 0.27 eV. Of that relaxation, 0.13 eV is the correction for the cell's size, mostly for the ions' polarisation beyond it. The motion and its forces are only those within the cell. By the forces that set off that motion, the phonons' mean energy is 43 meV. That makes the band 0.67 eV wide at half its height in the cold, and 0.81 eV at 300 K. The two states' parabolas cross 0.01 eV up, which is the classical barrier to capture without light. Any error in DD-RSH-CAM's gap passes into these energies. Stiff modes rule the phonons' mean energy, and far softer ones the atoms' motion, so that Huang–Rhys factor can't be trusted. This isn't the light of a transition within Mn's own d or f shells, which wasn't calculated. By these energies so much of what the capture frees goes to phonons that it would hardly give light, so its peak and width are only for information. This hybrid's light, as it's calculated here, wasn't checked against measurement.", "Where Mn has a partly filled d or f shell, its levels are less sure, since its starting structures and spins come mostly from semilocal functionals, and a hybrid too can misplace such a shell. That near the valence-band top, and at so high a charge, (+3/+2) may not lie in the gap at all, given the error of the correction for the cell's size.", "These further numbers aren't settled. A state at a charge of 0 isn't counted, since some of the charge is in a band. If it is counted, then by DD-RSH-CAM's own states, at +5, +4, +3, +2, +1, 0, −1 and −3, (+2/+1) lies 0.17 eV inside the conduction band, and (+1/0) lies 0.17 eV inside the conduction band. The energy of so spread an electron depends on the cell. At its one k-point, the perfect crystal's lowest empty level lies 0.55 eV above the conduction-band bottom, and the electron gains up to 0.19 eV by exchange with itself."]}, "run_times": ["HSE06 single point, with a search for lower states, in our DFT code, 2 runs (80 to 81 atoms): 674 to 999 s each on 8 vCPUs (AMD EPYC, Intel Xeon).", "HSE06 relaxation, with a search for lower states, in our DFT code, 11 runs (80 to 81 atoms): 453 to 6,001 s each on 8 vCPUs (AMD EPYC, Intel Xeon).", "HSE06 band edges of the host in our DFT code (16 atoms): 33 s on 16 vCPUs (AMD EPYC).", "HSE06 relaxation of the host's own cell in our DFT code (16 atoms): 104 s on 8 vCPUs (AMD EPYC).", "HSE06 band edges of the host in our DFT code (16 atoms): 78 s on 8 vCPUs (AMD EPYC).", "DD-RSH-CAM single point, with a search for lower states, in our DFT code, 2 runs (80 to 81 atoms): 1,323 to 1,794 s each on 8 vCPUs (Intel Xeon).", "DD-RSH-CAM relaxation, with a search for lower states, in our DFT code, 11 runs (80 to 81 atoms): 1,071 to 27,214 s each on 8 vCPUs (AMD EPYC, Intel Xeon).", "DD-RSH-CAM band edges of the host in our DFT code (16 atoms): 43 s on 16 vCPUs (AMD EPYC).", "DD-RSH-CAM relaxation of the host's own cell in our DFT code (16 atoms): 138 s on 8 vCPUs (AMD EPYC).", "DD-RSH-CAM band edges of the host in our DFT code (16 atoms): 245 s on 8 vCPUs (Intel Xeon).", "HSE06 relaxation, with a search for lower states, in our DFT code (81 atoms): 42 s on one H100.", "DD-RSH-CAM relaxation, with a search for lower states, in our DFT code (81 atoms): 68 s on one H100.", "HSE06 single point of a reference in our DFT code (29 atoms): 1,140 s on 8 vCPUs (AMD EPYC).", "r²SCAN single point, with a search for lower states, in our DFT code, 5 runs (80 to 81 atoms): 65 to 631 s each on 8 vCPUs (AMD EPYC, Intel Xeon).", "r²SCAN single point of a reference in our DFT code (29 atoms): 81 s on 8 vCPUs (AMD EPYC)."]}